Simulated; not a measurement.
{"formula": "Ag2SnTeS2", "space_group": "Imm2", "property": "point defect", "of": {"defect": "N on Te's site"}, "method": {"name": "r²SCAN+rVV10 supercell at one k-point, searched from several starting structures in PBEsol, corrected for its size, and set against HSE06's band edges", "program": "VASP 6.6.1, with our DFT code for the band edges and the permittivity, and pydefect 0.10.1 for the correction", "known_error": "Twenty-four acceptors' levels were 0.26 eV from measured ones on average, and mostly too deep; formation energies were 0.5 eV off for Schottky and Frenkel pairs, nearly all in halides, and a like calculation of neutral oxygen vacancies was 0.8 eV off."}, "notes": ["Charges from +1 to −1 were calculated, in a supercell of 48 atoms whose images lie 10.5 Å apart. There, at one mean-value k-point, away from Γ, VASP relaxed eight defect structures with PBEsol, and then, with r²SCAN+rVV10, the best at each charge that the defect held. A relaxation stops, often at its first step in the second functional, once it is predicted to gain under 4 meV more in the first or 8 meV in the second, and that gain is counted. One that runs out of steps may have up to 50 meV left. The size correction (after Kumagai and Oba) uses a static permittivity of 10.4 to 12.3 by axis, from our DFT code's perturbation theory with r²SCAN. That functional gives this crystal a direct gap of only 0.37 eV, so the permittivity is a rough one, from a coarse k-mesh that avoids the points of high symmetry.", "Only the nearest neighbours are listed, so longer bonds may be left out.", "The remaining notes are on the crystal's structure and ground state.", "r²SCAN+rVV10 puts Cu's and Ag's filled d levels too high, so such a compound's gap is typically 0.6 to 1.1 eV too narrow, and can close."], "caution": "Some of these results are doubtful; see the notes after them.", "structure": {"cell": {"a": 4.295, "b": 12.346, "c": 6.053}, "sites": [["Ag", "4d", 0, 0.3155, 0], ["Sn", "2a", 0, 0, 0.0825], ["Te", "2b", 0, 0.5, 0.284], ["S", "4d", 0, 0.1661, 0.286]], "relaxed_in": "r²SCAN+rVV10", "starting_structure": "a calculated one, made by putting other elements into a structure from the Materials Project or the Crystallography Open Database and relaxing it with the learned potential PET-OMat"}, "values": {"stable_charges": null, "transition_levels": null, "formation_energy_with_fermi_level_at_valence_band_top_eV": null, "formation_energy_with_fermi_level_in_mid_gap_eV": null}, "ground_state": {"method": "r²SCAN+rVV10", "program": "our DFT code", "energy_above_hull_meV_per_atom": 67, "magnetic_order": "none"}, "notes_on_the_results": {"notes": ["The band edges are HSE06's, by our DFT code, 0.9 eV apart. Aligned by the mean electrostatic potential, HSE06's valence-band top lies 0.42 eV below r²SCAN+rVV10's, and its conduction-band bottom 0.19 eV above r²SCAN+rVV10's, whose gap is 0.33 eV with the supercell's settings. These values leave out spin–orbit coupling, which hardly changes the ground state's gap. Unless it is said below, a deep level stays put while those edges move, so its depth changes by that edge's shift.", "The defect's levels aren't settled, since at a charge of +1 the whole cell rearranged. Started from the same rearrangement, the perfect supercell gains nothing that matters in PBEsol, so the rearrangement is the defect's own, and reaches too far for this cell.", "The study goes on without counting those runs of the defect, so none of the numbers below is settled. That leaves no calculated state at a charge of +1, though one there may be stable. It may lie far lower, so any formation energy below may be far too high, and any charge beyond those that were calculated is a guess. As the Fermi level rises through the gap, the defect's charge goes from 0 to −1. (0/−1) is shallow: no deeper state of its hole was found, and a hydrogen-like model with a calculated band mass of 0.33 free-electron masses binds it by roughly 0.036 eV.", "At a charge of −1, it has 2 Sn at 2.08 Å and 2 Ag at 2.34 Å, where Te had 2 Sn at 2.81 Å and 2 Ag at 2.85 Å, and lies 0.5 Å off the site, and 2 Ag atoms have moved 0.8 Å towards the defect's site.", "Formation energy, not settled: 2.94 eV with the Fermi level in mid-gap (3.38 eV at the valence-band top and 2.47 eV at the conduction-band bottom), under the conditions of growth that favour the defect most, with chemical potentials, counted from the elements at 0 K, of −1.03 eV for N and −0.24 eV for Te, in equilibrium with elemental Ag, N₂ gas at 1000 K and 1 bar and solid Ag₂Te from the Materials Project. These energies put the crystal 67 meV per atom above its competing phases of other formulas, so it is taken as level with them, which narrows the chemical potentials' range or fixes them.", "At a charge of +1 at least one starting structure didn't settle, or rearranged the whole cell, and is left out.", "These further numbers aren't settled. A state at a charge of +1 isn't counted, since the whole cell rearranged. If it is counted, then by r²SCAN+rVV10's own states, at +1 and −1, the uncounted state at a charge of +1 misses being stable by 1.29 eV."]}, "run_times": {"this_property": ["Our DFT code, r²SCAN single point, 2 runs (6 atoms): 9 s (72 k-points) and 19 s (243 k-points) on 4 vCPUs.", "Our DFT code, r²SCAN single point with band energies, 5 runs (6 atoms, 135 k-points): from 8 s (bands at 8 k-points) to 14 s (bands at 5 k-points) on 4 vCPUs, summing to 51 s.", "Our DFT code, HSE06 single point with band energies (6 atoms, 135 k-points, bands at 4 k-points): 50 s on 16 vCPUs (AMD EPYC).", "Our DFT code, HSE06 single point (6 atoms, 135 k-points): 38 s on 16 vCPUs (AMD EPYC).", "Our DFT code, r²SCAN DFPT permittivity and Born charges with their ground state (6 atoms, 48 k-points): 2.9 min on 4 vCPUs (Intel Xeon 6975P-C).", "Our DFT code, r²SCAN DFPT Γ-point phonons with their ground state (6 atoms, 48 k-points): 12 min on 4 vCPUs (Intel Xeon Platinum 8488C).", "pydefect, finite-size charge corrections, 8 runs: 2 to 3 s each on 4 vCPUs, summing to 19 s.", "Its runs, timed or not, include those on the perfect crystal, and any on an element, but not those behind its hull of competing phases."]}}